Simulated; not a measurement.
{"formula": "Ti4AgC3", "space_group": "P6_3/mmc", "property": "Bader charges", "method": {"name": "r²SCAN, with Bader's analysis of the density", "program": "our DFT code", "known_error": "In our tests on over 100 crystals, our DFT code's and VASP's mean charges of an element differed by 0.01 e in the median, and by about 0.3 e at most, in perchlorates, where our DFT code's match a calculation with all the electrons."}, "notes": ["Sites are numbered by element in the order of the structure's list, and are given only where an element's atoms differ by 0.05 e or more.", "A Bader charge is not an oxidation state: in a salt it's usually smaller, and in an alloy it also counts how the atoms share the space.", "Our own script averages the atoms' charges, and gives any maximum of the density on a bond between two like atoms of a non-metal or metalloid to those atoms.", "Electrons between the atoms, as in an electride, count as an atom's unless the density has a maximum there."], "caution": "The crystal's structure or ground state is in some doubt; see the notes after the results.", "structure": {"cell": {"a": 3.07, "c": 23.908}, "sites": [["Ti", "4e", 0, 0, 0.151], ["Ti", "4f", "1/3", "2/3", 0.0502], ["Ag", "2c", "1/3", "2/3", 0.25], ["C", "2a", 0, 0, 0], ["C", "4f", "1/3", "2/3", 0.6069]], "relaxed_in": "r²SCAN", "starting_structure": "a calculated one, made by putting other elements into a structure from the Materials Project or the Crystallography Open Database and relaxing it with the learned potential PET-OMat"}, "values": {"mean_charges_e": {"Ti": 1.65, "Ag": -0.86, "C": -1.91}, "charges_of_unlike_sites_e": {"Ti1": 1.54, "Ti2": 1.76}, "mean_basin_volumes_Å3": {"Ti": 8.9, "Ag": 23.5, "C": 12.8}}, "ground_state": {"method": "r²SCAN", "program": "our DFT code", "energy_above_hull_meV_per_atom": 47, "magnetic_order": "ferromagnetic", "kind_of_order_is_decided_in_this_method": false}, "notes_on_the_results": {"notes": ["The remaining notes are on the crystal's structure and ground state.", "The magnetic order is undecided, since the lowest states are too close to rank with confidence. DFT often gives a metal weak moments that the real one lacks, so this one's may not be real."]}, "run_times": {"this_property": ["Our DFT code, r²SCAN single point with Bader charges (16 atoms, 768 k-points, spin-polarised): 31 s on 16 vCPUs (AMD EPYC)."]}}